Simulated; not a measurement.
{"material": "amorphous Sc₂O₃", "defect": "interstitial Cu", "method": "These results are calculated by density functional theory, in the hybrid HSE06 unless a key names another functional. The film is modelled by 6 periodic cells, with no surface, which were chosen from 11 for a low energy and a wide gap. First the learned potential PET-MAD-S 1.6 quenched them from the melt at about 300 K/ps, with springs to keep hot anions from pairing. r²SCAN then aged each by keeping whichever of over 100 local disturbances lowered it, and r²SCAN+rVV10 relaxed it to zero stress. Plain r²SCAN then relaxed its atoms once more. Each site is a random hollow of a cell. The film only relaxes about the defect, and isn't melted or annealed with it, so an impurity that was there during growth may be bonded otherwise. The search can move the defect by a bond or more, and to another place at each charge. Our plane-wave PAW DFT code relaxed each charge at fixed volume and spin, first in r²SCAN (500 eV) from distorted starts and from the neighbouring charges' structures, and then in HSE06 (450 eV) from the best of those, and at some sites also from the bond that two holes make in the cell with nothing added, at Γ. Spin–orbit coupling and zero-point motion are left out. Charged cells have Kumagai and Oba's correction, and vertical levels that of Gake et al., both in our own code, with the film's dielectric constants from perturbation theory in r²SCAN, at Γ in one to three of its cells. A carrier that is trapped away from the defect gets a point charge of its own, even in a neutral cell. Where such a neutral has one pair and no spin, the defect's point charge is shifted by the dipole of the ions' moves. With a distant carrier the correction is rough, and can be off by more than the error stated below.", "known_error": "In our tests, mostly on vacancies, H and main-group guests in oxides and nitrides, a site's thermodynamic level in HSE06 moved by 0.05 eV in VASP at the same structures (root mean square), by 0.2 in a cell four times as large, and by 0.2 with 60% more starts, which moved a mean of six sites by 0.1. Most hardly moved, and a few by 1 eV or more. Those starts moved HSE06's vertical levels by 0.4 eV, and formation energies in both HSE06 and r²SCAN by 0.2, apart from two sites in Si₃N₄. Where we compared them, HSE06's gaps of such cells lay from about 1.5 eV under measured ones (SiO₂ and AlN) to about 1 over (Nb₂O₅), so whether a level near an edge is in a real film's gap isn't settled.", "check_against_measurements": "In HSE06, eleven vertical levels in amorphous oxides were 0.9 eV from measured absorption, photoemission and detrapping energies (root mean square), which misses our bar of 0.6, though an absorption also has the attraction that these leave out. The error in a change was 1.2 eV, against 2.1 for predicting none. HSE06's thermodynamic levels in two silicate glasses failed against redox potentials in melts: under 80% of pairs were in order, and changes were worse than predicting none. A melt compensates each charge and these cells don't, and the errors follow the defect's charge, by about 1 eV for each unit.", "definitions": "A level is the Fermi level at which two relaxed charges are equal in energy, whatever barrier lies between them. A vertical level keeps the atoms of its first charge, and has no attraction between electron and hole. Each method's edges are its own highest filled and lowest empty levels of the same cell with nothing added. They can be tail states, and they and the film's own traps can lie on the miscoordinated atoms that a fast quench leaves. U is the level at which a charge gains an electron less that at which it loses one. It is given only at sites where every carrier is on or beside the defect, and the spin on the Cu changes in both steps with no bond between anions made or broken, so its mean needn't be the difference of the mean levels. A carrier counts as spread if under about half of it lies in a sphere of 15 atoms' volume. So small a cell can't hold a shallow, hydrogen-like state. A state with no unpaired electron is spin-restricted. Some vertical levels' final states were also tried with two unpaired electrons, of parallel or opposed spins, and the lowest that is on or beside the defect counts. Each method has its own state of each charge, which is the lowest that it found before any correction, except that one with a spread carrier has to be 0.7 eV lower to count, and one with a carrier trapped elsewhere 0.5 eV. Charges that weren't tried can be lower, as the film itself can trap further carriers. A bond is any contact within 0.45 Å of the covalent radii's sum that no third atom bridges at over 80°. But two cations, or two anions, that have two N or O neighbours in common count as bonded only if they share a filled orbital near the gap. Formation energies have the Fermi level at the method's own valence edge, and exchange atoms with fcc Cu. They leave out what the glass itself gained, where undoing the defect shows a gain. If the Cu held all the change, its formal valence would be the charge. An atom's spin or share is that in its Voronoi cell. Where a state lists contacts between the film's cations, two that have an N or O neighbour in common appear only if they share a filled orbital near the gap. A real bond can be missing from that list.", "charges_tried": ["+3", "+2", "+1", "0", "−1"], "site": "6 of 6", "place_angstrom": [5.33, 2.47, 0.28], "the_host_cells_atoms_by_number_of_bonds_in_r2scan": {"O": {"3": 11, "4": 47, "5": 5}, "Sc": {"5": 11, "6": 26, "7": 5}}, "structure_before_relaxing_made_from_the_r2scan_host": {"lattice_angstrom": [[10.749, 0.004, 0.119], [0.006, 10.828, -0.389], [0.119, -0.389, 11.073]], "positions_angstrom": {"O1": [7.87, 3.09, 1.65], "O2": [8.05, 6.37, 4.39], "O3": [10.41, 5.9, 5.78], "O4": [9.61, 8.1, 2.52], "O5": [0.47, 0.42, 10.65], "O6": [5.82, 0.09, 9.94], "O7": [10.68, 8.54, 6.09], "O8": [8.49, 8.98, 4.66], "O9": [9.65, 0.44, 4.93], "O10": [7.33, 9.63, 2.13], "O11": [8.49, 6.71, 7.61], "O12": [3.04, 10.02, 10.82], "O13": [5.06, 10.69, 5.31], "O14": [1.41, 7.15, 3.74], "O15": [2.46, 1.36, 5.03], "O16": [10.0, 0.78, 2.23], "O17": [8.26, 1.19, 7.16], "O18": [8.86, 2.32, 9.85], "O19": [8.72, 3.81, 4.57], "O20": [0.76, 10.02, 3.03], "O21": [8.19, 4.95, 10.36], "O22": [0.47, 8.38, 8.57], "O23": [3.87, 9.91, 2.3], "O24": [2.87, 8.77, 5.28], "O25": [8.31, 9.67, 8.05], "O26": [4.74, 6.94, 1.35], "O27": [3.66, 5.22, 3.93], "O28": [5.63, 8.47, 4.0], "O29": [10.45, 9.1, -0.01], "O30": [10.24, 5.45, 3.1], "O31": [7.9, 7.93, 10.43], "O32": [3.59, 4.81, 8.78], "O33": [10.65, 6.36, 0.24], "O34": [5.71, 0.81, 1.76], "O35": [0.77, 2.86, 8.81], "O36": [5.37, 4.53, 0.22], "O37": [4.52, 6.53, 6.08], "O38": [5.31, 8.5, 7.76], "O39": [2.96, -0.4, 8.24], "O40": [6.33, 2.83, 9.13], "O41": [6.06, 6.21, 9.04], "O42": [3.1, 2.01, 10.81], "O43": [4.62, 3.0, 5.43], "O44": [2.4, 5.02, 1.35], "O45": [8.42, 0.02, 10.83], "O46": [0.68, 5.55, 8.78], "O47": [0.11, 0.12, 7.93], "O48": [1.96, 4.44, 5.77], "O49": [3.23, 2.32, 8.07], "O50": [1.15, 3.18, 3.33], "O51": [1.83, 8.14, 1.21], "O52": [6.68, 4.62, 6.57], "O53": [9.13, 4.09, 7.77], "O54": [2.13, 7.05, 7.15], "O55": [10.56, 2.51, 5.88], "O56": [5.52, 8.52, 10.67], "O57": [10.68, 3.56, 0.59], "O58": [6.91, 1.3, 4.12], "O59": [7.58, 6.55, 1.63], "O60": [3.23, 7.63, 9.7], "O61": [6.18, 4.54, 3.26], "O62": [4.07, 2.88, 2.43], "O63": [1.91, 1.2, 2.07], "Sc64": [10.06, 7.41, 4.41], "Sc65": [0.09, 4.18, 4.66], "Sc66": [9.51, 1.89, 0.65], "Sc67": [7.46, 0.83, 9.07], "Sc68": [2.32, 8.95, 3.33], "Sc69": [8.28, 4.92, 2.87], "Sc70": [6.18, 2.53, 2.78], "Sc71": [9.14, 7.6, 0.65], "Sc72": [4.33, 9.62, 9.21], "Sc73": [4.37, 3.19, 9.66], "Sc74": [5.67, 10.42, 3.31], "Sc75": [9.24, 10.09, 2.96], "Sc76": [8.39, 1.95, 5.29], "Sc77": [3.9, 1.34, 6.37], "Sc78": [4.17, 6.64, 8.16], "Sc79": [3.02, 3.25, 4.24], "Sc80": [0.97, 10.42, 0.84], "Sc81": [5.35, 4.88, 5.12], "Sc82": [6.25, 6.8, 0.02], "Sc83": [10.0, 2.2, 7.77], "Sc84": [7.33, 7.86, 3.26], "Sc85": [7.17, 3.7, -0.13], "Sc86": [10.22, 4.27, 10.02], "Sc87": [0.98, 6.3, 1.9], "Sc88": [4.82, 8.74, 5.77], "Sc89": [7.22, 7.95, 8.52], "Sc90": [1.62, 9.13, 6.96], "Sc91": [6.76, 10.26, 0.19], "Sc92": [7.28, 4.61, 8.44], "Sc93": [1.68, 3.15, 1.28], "Sc94": [10.01, 9.87, 9.41], "Sc95": [1.87, 1.11, 9.23], "Sc96": [1.27, 7.26, 10.09], "Sc97": [8.44, 5.31, 6.04], "Sc98": [4.36, 5.07, 1.99], "Sc99": [3.74, 8.54, 0.66], "Sc100": [0.73, 1.2, 3.98], "Sc101": [2.01, 4.13, 7.79], "Sc102": [3.73, 1.02, 1.32], "Sc103": [9.27, 10.05, 6.22], "Sc104": [10.61, 6.81, 7.54], "Sc105": [2.6, 6.42, 5.29], "Cu106": [5.33, 2.47, 0.28]}}, "gap_in_hse06_ev": 5.51, "gap_in_r2scan_ev": 4.24, "levels": [{"charges": "+3/+2", "above_valence_edge_in_hse06_ev": 2.04, "below_conduction_edge_in_hse06_ev": 3.47, "above_valence_edge_in_r2scan_ev": 1.14, "notes_on_hse06": ["Here a carrier lies mainly on the film's atoms beyond the defect's first neighbours at charge +3, in a trap that the film has anyway or that the defect made."]}, {"charges": "+2/+1", "above_valence_edge_in_hse06_ev": 1.52, "below_conduction_edge_in_hse06_ev": 3.99, "above_valence_edge_in_r2scan_ev": 0.82}, {"charges": "+1/0", "above_valence_edge_in_hse06_ev": 4.04, "below_conduction_edge_in_hse06_ev": 1.47, "above_valence_edge_in_r2scan_ev": 3.18}, {"charges": "0/−1", "above_valence_edge_in_hse06_ev": 3.89, "below_conduction_edge_in_hse06_ev": 1.62, "above_valence_edge_in_r2scan_ev": 3.01}, {"charges": "+3/+1", "above_valence_edge_in_hse06_ev": 1.78, "below_conduction_edge_in_hse06_ev": 3.73, "above_valence_edge_in_r2scan_ev": 0.98, "notes_on_hse06": ["Here a carrier lies mainly on the film's atoms beyond the defect's first neighbours at charge +3, in a trap that the film has anyway or that the defect made."]}, {"charges": "+1/−1", "above_valence_edge_in_hse06_ev": 3.97, "below_conduction_edge_in_hse06_ev": 1.54, "above_valence_edge_in_r2scan_ev": 3.1}], "vertical_levels": [{"from_charge": "+2", "to_charge": "+1", "above_valence_edge_in_hse06_ev": 3.23, "below_conduction_edge_in_hse06_ev": 2.28}, {"from_charge": "+1", "to_charge": "+2", "above_valence_edge_in_hse06_ev": -0.2, "below_conduction_edge_in_hse06_ev": 5.71, "notes_on_hse06": ["Here it lies within the valence band."]}, {"from_charge": "0", "to_charge": "+1", "above_valence_edge_in_hse06_ev": 2.67, "below_conduction_edge_in_hse06_ev": 2.84}, {"from_charge": "0", "to_charge": "−1", "above_valence_edge_in_hse06_ev": 4.94, "below_conduction_edge_in_hse06_ev": 0.56}, {"from_charge": "−1", "to_charge": "0", "above_valence_edge_in_hse06_ev": 2.87, "below_conduction_edge_in_hse06_ev": 2.64}], "u_by_charge_in_hse06_ev": {"+1": 2.53, "0": -0.15}, "states_in_hse06": [{"charge": "+3", "unpaired_electrons": 0, "carriers": "some trapped elsewhere in the film", "lowest_of_the_charges_tried_at_fermi_levels": "below 1.78 eV", "formation_energy_in_r2scan_ev": -2.0, "correction_included_in_hse06_ev": 1.06, "bonds_of_the_added_Cu": "O at 1.92, O at 1.97, O at 2.15, O at 2.32, Sc at 3.29 Å", "new_bonds_between_anions": ["O8–O9 at 1.46 Å"], "trapped_pairs": [{"what": "two holes, in a new bond", "mainly_on": [{"atom": "O8", "from_the_added_atom_angstrom": 7.0, "bonds": "O at 1.46, Sc at 2.14, Sc at 2.27, Sc at 2.73 Å"}, {"atom": "O9", "from_the_added_atom_angstrom": 7.0, "bonds": "O at 1.46, Sc at 2.16, Sc at 2.17, Sc at 2.19 Å"}]}], "other_minima": [{"uncorrected_energy_over_this_in_hse06_ev": 1.11, "unpaired_electrons": 2}, {"uncorrected_energy_over_this_in_hse06_ev": 1.47, "unpaired_electrons": 0, "carriers": "on or beside the defect"}, {"uncorrected_energy_over_this_in_hse06_ev": 1.71, "unpaired_electrons": 0, "carriers": "on or beside the defect"}], "unpaired_electrons_tried_in_either_method": [0, 2], "starts": {"HSE06": 4, "r²SCAN": 21}, "largest_force_ev_per_angstrom": 0.051, "relaxed_positions_of_atoms_that_moved_over_0.15_angstrom": {"O4": [9.28, 8.15, 2.72], "O5": [0.54, 0.15, 10.61], "O6": [5.98, 0.06, 9.96], "O7": [10.47, 8.41, 6.18], "O8": [7.94, 9.61, 4.88], "O9": [9.05, -0.4, 4.79], "O10": [7.14, 9.62, 2.22], "O12": [3.52, 10.05, 11.26], "O13": [5.08, 10.71, 5.66], "O15": [2.84, 1.39, 4.49], "O16": [9.69, 1.34, 2.93], "O17": [8.37, 1.12, 6.96], "O18": [8.63, 1.92, 10.07], "O20": [0.8, 10.18, 2.85], "O21": [8.24, 4.72, 10.29], "O22": [0.32, 8.23, 8.86], "O23": [4.08, 9.88, 2.76], "O24": [2.73, 8.78, 5.49], "O25": [8.33, 9.76, 8.33], "O26": [5.19, 7.05, 1.65], "O27": [3.63, 5.47, 3.92], "O28": [5.77, 8.34, 4.4], "O29": [10.37, 9.24, 0.64], "O31": [8.3, 7.79, 10.38], "O32": [3.28, 4.97, 8.9], "O33": [11.04, 6.49, 0.24], "O34": [5.62, 1.11, 1.64], "O35": [0.7, 2.71, 8.61], "O36": [5.39, 4.68, 0.17], "O37": [4.36, 6.57, 6.24], "O39": [2.83, -0.6, 8.6], "O42": [3.06, 2.18, 10.56], "O43": [4.65, 3.25, 5.33], "O44": [2.58, 5.12, 1.25], "O45": [8.67, -0.23, 11.79], "O46": [0.49, 5.31, 8.64], "O47": [0.22, 0.08, 7.63], "O49": [3.26, 2.4, 7.86], "O50": [1.25, 3.35, 3.18], "O51": [2.18, 8.24, 1.53], "O52": [6.6, 4.77, 6.57], "O53": [9.1, 3.83, 7.74], "O54": [1.97, 7.02, 7.38], "O55": [10.62, 2.19, 5.46], "O56": [5.78, 8.43, 10.73], "O57": [10.75, 3.44, 0.43], "O58": [6.75, 1.41, 4.19], "O59": [7.77, 6.42, 1.54], "O60": [3.39, 7.66, 9.83], "O61": [6.19, 4.7, 3.24], "O62": [4.06, 3.03, 2.45], "O63": [1.79, 1.27, 1.83], "Sc65": [0.06, 4.18, 4.51], "Sc66": [9.47, 1.96, 0.91], "Sc67": [7.36, 0.99, 8.8], "Sc68": [2.27, 9.04, 3.49], "Sc70": [6.13, 2.68, 2.86], "Sc71": [9.38, 7.44, 0.73], "Sc72": [4.35, 9.51, 9.37], "Sc73": [4.32, 3.37, 9.51], "Sc74": [6.02, 10.31, 3.88], "Sc75": [9.28, 10.12, 2.25], "Sc76": [8.61, 1.73, 4.78], "Sc77": [4.04, 1.56, 6.17], "Sc78": [4.32, 6.63, 8.27], "Sc79": [3.03, 3.52, 4.18], "Sc80": [1.37, 10.25, 0.68], "Sc81": [5.35, 5.14, 5.1], "Sc82": [6.42, 6.72, 0.04], "Sc83": [10.1, 2.06, 7.39], "Sc84": [7.15, 7.72, 3.07], "Sc85": [7.06, 3.58, -0.14], "Sc86": [10.13, 3.98, 9.81], "Sc87": [1.25, 6.38, 1.92], "Sc88": [4.71, 8.73, 5.98], "Sc90": [1.47, 9.12, 7.16], "Sc91": [6.66, 10.44, 0.37], "Sc93": [1.82, 3.24, 1.13], "Sc94": [9.82, 9.59, 9.91], "Sc96": [1.6, 6.74, 9.63], "Sc98": [4.47, 5.18, 2.0], "Sc99": [4.06, 8.59, 0.98], "Sc100": [0.87, 1.32, 3.69], "Sc102": [3.7, 0.89, 2.36], "Sc103": [9.26, 10.01, 6.51], "Sc104": [10.41, 6.79, 7.56], "Sc105": [2.48, 6.51, 5.44], "Cu106": [4.5, 1.52, -0.16]}}, {"charge": "+2", "unpaired_electrons": 1, "carriers": "on or beside the defect", "formation_energy_in_r2scan_ev": -0.86, "correction_included_in_hse06_ev": 0.71, "bonds_of_the_added_Cu": "O at 1.93, O at 1.96, O at 1.98, O at 2.19 Å", "atoms_with_most_spin": [{"atom": "Cu106", "spin": 0.68}], "other_minima": [{"uncorrected_energy_over_this_in_hse06_ev": 2.37, "unpaired_electrons": 1, "carriers": "some trapped elsewhere in the film"}], "unpaired_electrons_tried_in_either_method": [1], "starts": {"HSE06": 3, "r²SCAN": 16}, "largest_force_ev_per_angstrom": 0.021, "relaxed_positions_of_atoms_that_moved_over_0.15_angstrom": {"O6": [5.7, 0.32, 10.15], "O12": [3.2, 10.08, 11.29], "O15": [2.71, 1.35, 4.52], "O23": [3.95, 9.69, 2.68], "O27": [3.71, 5.35, 3.87], "O28": [5.81, 8.47, 4.24], "O34": [5.54, 0.8, 1.86], "O38": [5.27, 8.61, 7.89], "O39": [2.84, -0.5, 8.5], "O42": [3.16, 2.1, 10.57], "O43": [4.69, 3.09, 5.17], "O49": [3.2, 2.34, 7.83], "O51": [1.88, 8.09, 1.35], "O60": [3.21, 7.73, 9.8], "O62": [4.02, 2.8, 2.26], "O63": [1.69, 1.32, 1.97], "Sc68": [2.21, 8.85, 3.42], "Sc72": [4.24, 9.65, 9.42], "Sc73": [4.4, 3.26, 9.41], "Sc74": [5.84, 10.34, 3.53], "Sc77": [3.97, 1.5, 6.13], "Sc79": [2.98, 3.48, 4.14], "Sc81": [5.41, 5.02, 5.04], "Sc93": [1.76, 3.17, 1.15], "Sc100": [0.65, 1.3, 3.87], "Sc102": [3.44, 0.73, 2.52], "Cu106": [4.55, 1.72, 0.43]}}, {"charge": "+1", "unpaired_electrons": 0, "carriers": "on or beside the defect", "lowest_of_the_charges_tried_at_fermi_levels": "above 1.78 eV and below 3.97 eV", "formation_energy_in_r2scan_ev": -0.04, "correction_included_in_hse06_ev": 0.28, "bonds_of_the_added_Cu": "O at 1.82, O at 1.84, Sc at 2.52, Sc at 2.65 Å", "other_minima": [{"uncorrected_energy_over_this_in_hse06_ev": 0.16, "unpaired_electrons": 0}], "unpaired_electrons_tried_in_either_method": [0, 2], "starts": {"HSE06": 2, "r²SCAN": 16}, "largest_force_ev_per_angstrom": 0.026, "relaxed_positions_of_atoms_that_moved_over_0.15_angstrom": {"O12": [3.14, 10.03, 11.03], "O23": [3.88, 9.88, 2.49], "O32": [3.46, 4.93, 8.73], "O39": [2.91, -0.45, 8.38], "O42": [3.11, 2.17, 10.72], "Sc72": [4.25, 9.49, 9.29], "Sc73": [4.37, 3.46, 9.6], "Sc74": [5.78, 10.42, 3.43], "Sc102": [3.68, 0.8, 1.84], "Cu106": [4.5, 1.51, -0.58]}}, {"charge": "0", "unpaired_electrons": 1, "carriers": "on or beside the defect", "formation_energy_in_r2scan_ev": 3.13, "bonds_of_the_added_Cu": "O at 1.91, O at 1.96, Sc at 2.72, Sc at 2.84 Å", "atoms_with_most_spin": [{"atom": "Cu106", "spin": 0.35}, {"atom": "Sc85", "spin": 0.17, "from_the_added_atom_angstrom": 2.7, "bonds": "O at 2.02, O at 2.02, O at 2.04, O at 2.11, O at 2.17, Cu at 2.72 Å"}], "unpaired_electrons_tried_in_either_method": [1], "starts": {"HSE06": 1, "r²SCAN": 19}, "largest_force_ev_per_angstrom": 0.014, "relaxed_positions_of_atoms_that_moved_over_0.15_angstrom": {"O6": [5.57, 0.35, 9.31], "O16": [9.85, 0.59, 2.06], "O36": [5.44, 4.71, 0.24], "O40": [6.38, 3.06, 9.05], "O47": [-0.02, 0.08, 7.84], "O56": [5.5, 8.79, 10.63], "O63": [1.74, 1.19, 2.07], "Sc91": [6.96, 10.07, 0.34], "Sc92": [7.35, 4.75, 8.45], "Sc102": [3.59, 0.89, 1.57], "Cu106": [5.61, 1.51, -0.03]}}, {"charge": "−1", "unpaired_electrons": 0, "carriers": "on or beside the defect", "lowest_of_the_charges_tried_at_fermi_levels": "above 3.97 eV", "formation_energy_in_r2scan_ev": 6.15, "correction_included_in_hse06_ev": -0.1, "bonds_of_the_added_Cu": "O at 1.97, O at 2.11, Sc at 2.58, Sc at 2.65, Sc at 2.69, Sc at 2.73 Å", "unpaired_electrons_tried_in_either_method": [0], "starts": {"HSE06": 1, "r²SCAN": 18}, "largest_force_ev_per_angstrom": 0.045, "relaxed_positions_of_atoms_that_moved_over_0.15_angstrom": {"O1": [8.0, 3.2, 1.64], "O6": [5.89, -0.11, 9.75], "O16": [9.91, 0.68, 2.13], "O21": [8.32, 5.05, 10.3], "O26": [4.71, 7.01, 1.48], "O34": [5.64, 0.58, 1.84], "O36": [5.42, 4.85, 0.16], "O40": [6.38, 3.05, 9.0], "Sc70": [6.18, 2.52, 2.56], "Sc91": [6.86, 10.12, 0.21], "Sc102": [3.62, 0.92, 1.54], "Cu106": [5.67, 1.7, 0.05]}}]}